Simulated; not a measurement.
{"formula": "In3SbSe6", "space_group": "P2_1/m", "property": "point defect", "of": {"defect": "Se vacancy", "site": ["Se", "2e", 0.6419, 0.25, 0.0564]}, "method": {"name": "HSE06 supercell at one k-point, with the atoms held where r²SCAN+rVV10 left them after a search in PBEsol, and corrected for its size", "program": "VASP 6.6.1, with our DFT code for the band gap and the permittivities, and pydefect 0.10.1 for the correction", "known_error": "Seven anion vacancies' levels were 0.5 eV from measured ones on average."}, "notes": ["Only the nearest neighbours are listed, so longer bonds may be left out.", "The remaining notes are on the crystal's structure and ground state.", "Without spin–orbit coupling, a narrow gap in r²SCAN+rVV10 of a compound of Sb, Te, Hg or Tl can be too wide as well as too narrow."], "caution": "Some of these results are doubtful; see the notes after them.", "values": {"host_band_gap_eV": 1.13, "stable_charges": [2, 0], "further_charges_may_be_stable": true, "transition_levels": [{"charges": "+2/0", "above_valence_band_eV": 0.59, "below_conduction_band_eV": 0.54}]}, "structure": {"cell": {"a": 11.58, "b": 3.947, "c": 12.878, "beta": 118.8}, "sites": [["In", "2e", 0.0666, 0.25, 0.3834], ["In", "2e", 0.2673, 0.25, 0.0463], ["In", "2e", 0.6424, 0.25, 0.6897], ["Sb", "2e", 0.2742, 0.25, 0.763], ["Se", "2e", 0.0497, 0.25, 0.7762], ["Se", "2e", 0.3163, 0.25, 0.4353], ["Se", "2e", 0.4863, 0.25, 0.2578], ["Se", "2e", 0.6419, 0.25, 0.0564], ["Se", "2e", 0.8538, 0.25, 0.9033], ["Se", "2e", 0.8538, 0.25, 0.4183]], "relaxed_in": "r²SCAN+rVV10", "starting_structure": "a calculated one from the Alexandria database"}, "ground_state": {"method": "r²SCAN+rVV10", "program": "our DFT code", "energy_above_hull_meV_per_atom": 50, "magnetic_order": "none"}, "notes_on_the_results": {"notes": ["By its imaginary polar vibration the perfect crystal would distort at 0 K, and these numbers are for the undistorted form.", "Charges from +2 to 0 were calculated, in a supercell of 60 atoms whose images lie 11.6 Å apart. There, at one mean-value k-point, away from Γ, VASP relaxed ten defect structures with PBEsol, and then, with r²SCAN+rVV10, the best at each charge that the defect held. A relaxation stops, often at its first step in the second functional, once it is predicted to gain under 4 meV more in the first or 8 meV in the second, and that gain is counted. One that runs out of steps may have up to 50 meV left. The size correction (after Kumagai and Oba) uses a static permittivity taken as 17 to over 200 by axis. In our DFT code's perturbation theory with r²SCAN a polar vibration is imaginary, at 59i cm⁻¹, so the crystal has no static permittivity of its own, and that vibration is taken as real and very soft. Of three sites it is on the one that is lowest at a charge of +2, by 0.29 and 0.31 eV in PBEsol. Its other charges were started only there, and on another site its levels may differ. Of the six sites that Se has, only three were calculated.", "VASP then ran HSE06 on two of the defect's structures and on the perfect cell, with the atoms held. Those are the states that were stable in r²SCAN or might become so, and the hybrid hasn't tested any other charge. The valence-band top is the perfect cell's highest level, moved by r²SCAN's step from its k-point to the true top, and the gap of 1.1 eV is HSE06's by our DFT code. These values leave out spin–orbit coupling, which narrows the ground state's gap by 0.02 eV.", "As the Fermi level rises through the gap, the defect's charge goes from +2 to 0. (+2/0) lies 0.59 eV above the valence-band top and 0.54 eV below the conduction-band bottom. It takes more than one electron at once (negative U), and there the charge +1 lies 0.53 eV higher by a hydrogen-like estimate. No negative state was found to be stable in the gap.", "Counting from the valence-band top, the study from r²SCAN+rVV10's energies, in the same gap, has (+2/0) at 0.55 eV.", "At a charge of +2, its 2 nearest In (at first 2.84 Å away) move about 0.2 Å outwards, and its 2 nearest Sb (at first 2.84 Å away) move about 0.2 Å outwards. At a charge of 0, one Sb atom nearby moves 1.0 Å towards the site, and then has 2 Se at 2.62 to 2.65 Å and 1 In at 2.79 Å.", "No run was made at a negative charge, since the search stops where PBEsol shows no level of the defect's own for more electrons, so such a state isn't ruled out.", "The remaining notes are on the crystal's structure and ground state.", "The crystal's relaxation moved far from the starting structure."]}, "run_times": {"this_property": ["Our DFT code, r²SCAN single point (20 atoms, 18 k-points): 20 s on 4 vCPUs (AMD EPYC).", "Our DFT code, r²SCAN single point (20 atoms, 84 k-points): 17 s on 16 vCPUs (AMD EPYC).", "Our DFT code, r²SCAN single point with band energies, 3 runs (20 atoms, 48 k-points): from 26 s (bands at 56 k-points) to 39 s (bands at 100 k-points) on 16 vCPUs (AMD EPYC), summing to 93 s.", "Our DFT code, HSE06 single point with band energies (20 atoms, 48 k-points, bands at 8 k-points): 11 min on 32 vCPUs (AMD EPYC).", "Our DFT code, r²SCAN single point with band energies (20 atoms, 48 k-points, bands at 4 k-points): 13 s on 16 vCPUs (AMD EPYC).", "Our DFT code, r²SCAN DFPT Γ-point phonons, permittivity and Born charges with their ground state (20 atoms, 48 k-points, 144-point k-mesh for the density and further k-points of its own for the field's response): 6.5 min on 16 vCPUs (AMD EPYC).", "pydefect, finite-size charge corrections, 9 runs: 2 to 5 s each on 4 vCPUs, summing to 31 s.", "Its runs, timed or not, include those on the perfect crystal, and the semilocal search for the defect's structures."]}}